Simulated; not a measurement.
{"title": "Diffusion of Al through Mo, by vacancies", "series": ["Al in elemental metals, on the host's site", "Guests in Mo, on the host's site"], "method": "Plane-wave PAW DFT in our DFT code, in a neutral periodic cell of the ideal crystal, of fixed size, at 0 K, with no zero-point energy or spin–orbit coupling. The learned potential PET-OMat-S 1.0 proposed starting structures, and gives none of the values. r²SCAN relaxed them with quicker settings: a 2×2×2 k-mesh, a smearing of 0.2 eV, coarser grids, larger cores for a host's late metals, and plane waves that fade out around 390 eV. r²SCAN's energies are single points at those structures, on a 5×5×5 mesh (interpolated from a coarser one) with that cutoff at 450 eV and a search for lower electronic and magnetic states, and are extrapolated from a smearing of 0.1 eV to none. PBEsol, RPBE and optB86b-vdW gave single points on the coarse mesh, with spin only where r²SCAN has moments and with those structures stretched to each one's own lattice, and take r²SCAN's correction for the mesh.", "search": "The potential found 4 forms and tried 16 paths between them. r²SCAN then made 4 relaxations, screened the saddles that could matter by single points, and made 3 climbing-image elastic bands, from bent starts. No saddle's vibrations were calculated. The search allows one vacancy, within 5.0 Å of the guest, and at most one host atom on a wrong site, so it leaves out clusters of vacancies. This is diffusion through the perfect lattice, while in a real film grain boundaries are often much faster.", "definitions": "The migration barrier is the highest saddle of the lowest path found on which the guest can travel without end, over the defect's lowest form. The pair has to travel as a whole, so the vacancy must also get round the guest, or leave it and come back. A binding energy is positive where the two attract. The activation energies are the highest saddle over the lone guest on its site, with and without the cost of making the vacancy, and hold at low temperature while few guests are paired. But where a vacancy costs less than the binding energy, most guests on these sites are paired in equilibrium, so the one with equilibrium vacancies counts from the pair, and equals the migration barrier. Clusters aren't allowed for. A guest that prefers another sort of site has to pay that difference too. A removed host atom joins the host. A relaxation volume is by how much the defect would swell a free crystal, and directions are on the conventional cell's three axes.", "known_errors": "Against measurements, the main method's activation energies were 7% off on average (0.23 eV, and at worst 32% too low, for Pt in Pt) for self-diffusion in 9 metals, and 6% off on average (0.22 eV, and at worst 17% too high, for Al in Zr) for 14 solutes in Ni, W, Ti and Zr. Differences between guests in one host were off by 0.28 eV, which is 74% of their mean size, and 10 of the 11 over 0.3 eV had the right sign. That misses our mark for the differences. The barrier wasn't checked apart from the other terms. In tests, a final mesh 1.6 times as dense moved 9 barriers by 0.01 eV on average (0.4% of their size, and 0.03 eV at most), and 21 vacancies' formation energies by 0.03 eV on average (1.4% of their size, and 0.13 eV at most). Cells of twice the size moved 14 barriers by 0.09 eV on average (3.0% of their size, and 0.39 eV at most), and 12 vacancies' formation energies by 0.07 eV on average (2.3% of their size, and 0.29 eV at most). VASP in our DFT code's place moved 7 barriers by 0.01 eV on average (0.3% of their size, and 0.02 eV at most), and 4 vacancies' formation energies by 0.01 eV on average (0.3% of their size, and 0.02 eV at most). The search can miss a lower path or form. Of 53 routes that a test searched again, twice as hard and with other potentials, 4 ended with a saddle or a resting form over 0.1 eV lower, and 2 with one that much higher, by up to 23% of the barrier. Binding energies are less sure in proportion. The denser mesh moved 7 of them by 0.03 eV on average (9% of their size, and 0.06 eV at most), and the larger cells moved 10 by 0.04 eV (10%, and 0.14 eV at most).", "host": {"name": "Mo", "structure": "body-centred cubic", "space_group": "Im-3m (229)", "r²SCAN lattice constants, Å": [3.151, 3.151, 3.151], "r²SCAN bulk modulus, GPa": 273, "supercell": "108 sites, at least 13.37 Å from their images"}, "values": {"migration barrier, eV": {"r²SCAN": 1.48, "PBEsol": 1.35, "RPBE": 1.31, "optB86b-vdW": 1.3}, "vacancy's formation energy, eV": {"r²SCAN": 3.11, "PBEsol": 2.98, "RPBE": 2.79, "optB86b-vdW": 2.9}, "activation energy with equilibrium vacancies, eV": {"r²SCAN": 4.52, "PBEsol": 4.31, "RPBE": 4.04, "optB86b-vdW": 4.16}, "binding energy of the lowest pair, eV": {"r²SCAN": 0.07, "PBEsol": 0.02, "RPBE": 0.06, "optB86b-vdW": 0.04}, "activation energy at a fixed concentration of vacancies, eV": {"r²SCAN": 1.41, "PBEsol": 1.33, "RPBE": 1.25, "optB86b-vdW": 1.26}, "r²SCAN binding energy of a pair 4.46 Å apart, partly with the quicker settings, eV": -0.04, "the path's highest hop that moves the guest": {"in which": "the guest moves 2.47 Å", "its top over the lowest pair, eV": {"r²SCAN": 0.79, "PBEsol": 0.67, "RPBE": 0.63, "optB86b-vdW": 0.63}}, "directions": "That barrier is for travel in all three dimensions.", "agreement": "r²SCAN, PBEsol, RPBE and optB86b-vdW put the migration barrier from 1.30 to 1.48 eV, a spread of 12% of r²SCAN's value."}, "rates": {"about": "Each is log₁₀ of a rate in s⁻¹, as ν exp(−E/kT) with that functional's energy. ν is 3.2 THz, the frequency in a sine-shaped well of the limiting hop's r²SCAN height, length and mass. That leaves out the entropy and the number of equivalent hops, which can add two or more decades, and an error of 0.1 eV is 0.75 decades at 400 °C.", "one pair's passages over the highest saddle": {"100 °C": {"r²SCAN": -7.5, "PBEsol": -5.7, "RPBE": -5.1, "optB86b-vdW": -5.0}, "400 °C": {"r²SCAN": 1.4, "PBEsol": 2.4, "RPBE": 2.7, "optB86b-vdW": 2.8}, "800 °C": {"r²SCAN": 5.6, "PBEsol": 6.2, "RPBE": 6.4, "optB86b-vdW": 6.4}}, "one guest atom's, with equilibrium vacancies": {"100 °C": {"r²SCAN": -48.5, "PBEsol": -45.7, "RPBE": -42.0, "optB86b-vdW": -43.6}, "400 °C": {"r²SCAN": -21.3, "PBEsol": -19.7, "RPBE": -17.7, "optB86b-vdW": -18.6}, "800 °C": {"r²SCAN": -8.7, "PBEsol": -7.7, "RPBE": -6.5, "optB86b-vdW": -7.0}}}, "the lowest form, in r²SCAN": {"form": "The guest is on a site of Mo, 0.13 Å from its centre. Empty site: Mo (2.6 Å from the guest).", "guest's nearest atoms' distances, Å": {"Mo": [2.73, 2.73, 2.73, 2.78, 2.78, 2.78, 2.86, 3.03, 3.03, 3.03, 3.18, 3.18, 3.19]}, "guest's Bader charge, e": 0.94, "guest's Bader volume, Å³": 10.8, "guest's moment, μB": 0.0, "relaxation volume, Å³": -7.0, "atoms around the guest (x y z from it, Å)": "Mo -1.66 -1.53 1.53; Mo 1.53 -1.53 -1.66; Mo 1.53 1.67 1.53; Mo 1.51 1.65 -1.65; Mo -1.65 1.65 1.51; Mo -1.65 -1.51 -1.65; Mo -1.65 1.65 -1.65; Mo 3.03 0.06 -0.06; Mo -0.06 0.06 3.03; Mo -0.06 -3.03 -0.06; Mo -0.07 0.08 -3.18; Mo -3.18 0.08 -0.07; Mo -0.08 3.18 -0.08"}, "the highest saddle, in r²SCAN": {"on a hop in which": "an atom of Mo moves 2.68 Å", "that atom's nearest atoms' distances, Å": {"Mo": [2.64, 2.64, 2.65, 2.69, 2.69, 3.25, 3.26, 3.27], "Al": [2.7]}, "guest's nearest atoms' distances, Å": {"Mo": [2.7, 2.73, 2.73, 2.74, 2.74, 2.76, 2.79, 2.79, 3.06, 3.06, 3.07, 3.12, 3.12]}, "guest's Bader charge, e": 1.07, "guest's Bader volume, Å³": 9.5, "guest's moment, μB": 0.0, "relaxation volume, Å³": -7.3, "atoms around the guest (x y z from it, Å)": "Mo 0.65 -2.54 -0.65; Mo 1.59 1.55 1.59; Mo -1.59 1.55 -1.59; Mo 1.60 1.54 -1.60; Mo -1.60 1.55 1.60; Mo -1.57 -1.64 1.57; Mo 1.59 -1.60 1.63; Mo -1.63 -1.60 -1.59; Mo 3.06 -0.09 -0.03; Mo 0.03 -0.09 -3.06; Mo 0.00 3.07 0.00; Mo -0.01 -0.04 3.12; Mo -3.12 -0.04 0.01"}, "path": {"about": "Energies here are r²SCAN's with the quicker settings, over form A, which is the lowest with the final ones. These hops can be repeated without end, and each round advances the guest by 1.58 Å along [1 0 0] on average.", "forms": {"A": {"energy, eV": 0.0, "form": "The guest is on a site of Mo, 0.13 Å from its centre. Empty site: Mo (2.6 Å from the guest)."}, "B": {"energy, eV": 0.28, "form": "The guest is on a site of Mo, 0.0 Å from its centre. Empty site: Mo (3.2 Å from the guest)."}}, "hops": [{"from": "A", "to": "B", "in which": "an atom of Mo moves 2.68 Å", "top, eV": 1.48}, {"from": "B", "to": "A", "in which": "an atom of Mo moves 2.68 Å", "top, eV": 1.48}, {"from": "A", "to": "A", "in which": "the guest moves 2.47 Å", "top, eV": 0.79}]}, "run_times": ["r²SCAN relaxation of the perfect supercell, in our DFT code (108 atoms): 127 s on 16 vCPUs (AMD EPYC).", "r²SCAN single points at the full cutoff, on the fine mesh with a search for lower electronic states, and on the coarse mesh, in our DFT code, 6 runs (107 to 108 atoms): 882 to 1,384 s each on 16 vCPUs (AMD EPYC).", "single points in PBEsol, RPBE, optB86b-vdW, in our DFT code, 4 runs (107 to 108 atoms): 163 to 1,054 s each on 8 vCPUs (AMD EPYC).", "relaxations of a reference crystal or molecule in each functional, in our DFT code, 4 runs (1 to 4 atoms): 5 to 12 s each on 8 vCPUs (AMD EPYC).", "a search for forms and paths with the learned potential PET-OMat-S 1.0, which only proposes structures (107 atoms): 134 s on 8 vCPUs (Intel Xeon).", "a stretch of the search for the lowest path, which is many r²SCAN relaxations and elastic bands, in our DFT code (107 atoms): 1,554 s on 16 vCPUs (AMD EPYC).", "r²SCAN single points at the full cutoff, on the fine mesh with a search for lower electronic states, and on the coarse mesh, in our DFT code (107 atoms): 502 s on 32 vCPUs (AMD EPYC).", "a search for single sites' forms with the learned potential PET-OMat-S 1.0, which only proposes structures, 2 runs (107 to 108 atoms): 34 to 127 s each on 4 vCPUs (AMD EPYC, Intel Xeon).", "r²SCAN relaxations of one site, in our DFT code, 2 runs (107 to 108 atoms): 125 to 197 s each on 8 vCPUs (AMD EPYC)."]}